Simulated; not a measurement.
{"formula": "MgAu2F8", "space_group": "P2_1/c", "property": "band gap under pressure", "method": {"name": "r²SCAN, from cells of slightly less and more volume with the shape and atoms relaxed, at 0 K", "program": "dft", "known_error": "In our tests of r²SCAN on nine mostly stiff crystals without moments, the gap's dE/d ln V was on average 1.0 eV from the measured one and its dE/dP 7 meV per GPa, though a soft crystal's error per GPa can be many times that."}, "notes": ["The slopes leave out spin–orbit coupling, which can change them.", "The remaining notes are on the crystal's structure and ground state.", "In our tests on compounds of Rh, Ir, Pd, Pt or Au with oxygen or a halogen, the gap in r²SCAN was typically 30 to 50% narrower than HSE06's, which may itself be too wide.", "With spin–orbit coupling a gap in r²SCAN is usually too narrow, so it needn't be nearer the real one than the gap without."], "caution": "Some of these results are doubtful; see the notes after them.", "values": {"gap_slope_with_pressure_meV_per_GPa": -31.6, "gap_slope_with_log_volume_eV": 0.7, "least_direct_gap_slope_with_log_volume_eV": 0.89, "hydrostatic_bulk_modulus_GPa": 22.2}, "structure": {"cell": {"a": 5.494, "b": 5.543, "c": 10.694, "beta": 109.55}, "sites": [["Mg", "2a", 0, 0, 0], ["Au", "4e", 0.3715, 0.206, 0.3363], ["F", "4e", 0.0739, 0.0986, 0.19], ["F", "4e", 0.1671, 0.2109, 0.4553], ["F", "4e", 0.3251, 0.6866, 0.521], ["F", "4e", 0.4287, 0.6974, 0.2788]], "relaxed_in": "r²SCAN", "starting_structure": "a measured one from the Crystallography Open Database"}, "ground_state": {"method": "r²SCAN", "program": "dft", "energy_above_hull_meV_per_atom": 0, "band_gap_eV": 2.57, "band_gap_with_spin_orbit_eV": 2.43, "magnetic_order": "none"}, "notes_on_the_results": {"notes": ["With 2% less and more volume (steps of 0.02 in ln V), and the shape and atoms relaxed, the pressure changes by +0.50 and −0.39 GPa, which is a bulk modulus of 22.2 GPa. Each 1% of volume changes a by 0.14%, b by 0.56% and c by 0.30%, and the angles too.", "The r²SCAN gap changes by −16 meV when squeezed and by +12 meV when stretched, so dE/d ln V is 0.70 eV and dE/dP is −31.6 meV per GPa.", "The least direct gap changes by −19 meV when squeezed and by +17 meV when stretched, so its dE/d ln V is 0.89 eV and its dE/dP is −40.3 meV per GPa.", "A slope of under 1 eV in the volume is within the method's error, so even its sign is unsure.", "The remaining notes are on the crystal's structure and ground state.", "Learned potentials relaxed some other structures of this formula and put them higher, and DFT didn't calculate them, so one may still be lower."]}, "run_times": {"this_property": ["r²SCAN relaxation in a fixed cell, 9 runs (22 atoms, 140 k-points): from 17 s (3 steps) to 33 s (5 steps) on 16 vCPUs (AMD EPYC), summing to 3.9 min.", "r²SCAN single point with band energies, 3 runs (22 atoms, 36 k-points): from 10 s (bands at 61 k-points) to 12 s (bands at 82 k-points) on 16 vCPUs (AMD EPYC), summing to 32 s.", "Together these used 71 vCPU-minutes."]}}